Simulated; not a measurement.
{"fragment": "Hf(CH3)2Cp2", "formula": "HfC12H16", "abbreviations": {"Cp": "cyclopentadienyl, C5H5"}, "face": "HfN(100)", "about": "Part of a network of reactions for the thermal atomic layer deposition of HfN on itself. The slab was cut from the crystal at rev-vdW-DF2's lattice (a = 4.529 Å), and is 6.9 Å thick, with its lowest 50% of atoms held and Hf and N outermost. In rev-vdW-DF2 it had the lowest surface energy of 6 endings with the film's own formula, of 6 low-index faces that aren't polar, each in its smallest cell. In rev-vdW-DF2's tests of this slab with Cl, CO and an adatom, a finer k-mesh than the energies' moved an energy of adsorption by up to 0.02 eV (1.1%), a wider cell (where the site was the same) by 0.01 eV (0.6%), and more held layers by 0.07 eV (3.0%), where the percentages are of those energies' mean size. Its low work function can bring the program's warning of density in the vacuum, but 7.5 Å more vacuum moved the energies of NH₃, NH₂ and Br by at most 0.001 eV (0.1% of their binding). Vibrations are taken on a rigid slab, so by the reduced mass the stretch of a bond to one of its N, other than H's, can be a quarter or more too low.", "method": "Plane-wave PAW DFT. rev-vdW-DF2 made the structures and vibrations, from starts that learned potentials proposed, and r²SCAN+rVV10, optB88-vdW and RPBE are single points on those structures. optB88-vdW is close kin to rev-vdW-DF2, so their agreement shows little, and RPBE has no dispersion, so it binds large fragments too weakly. A star marks what is adsorbed. Each fragment is alone in its cell on a clean face, where a film that grows is crowded and rough. Energies are electronic, with no zero-point energy unless they say so. The slab is Hf60N60, with its lowest 60 atoms held, in a cell of 1.54 nm² by 27.5 Å, with a dipole correction. Its k-mesh is 2×2 shifted for structures and 3×3 shifted for energies, which are extrapolated from a Gaussian smearing of 0.2 eV. Each energy had a search for lower electronic states. rev-vdW-DF2's also tested for a magnet, and the other methods have spin only where it found one. Free molecules and solids were relaxed in rev-vdW-DF2 too, in cells and meshes of their own, and each method has one cutoff for them and the slab. Atoms count as bonded within 1.22 times the sum of their covalent radii plus 0.1 Å, and hollows of different stacking aren't told apart. Wavenumbers are with the slab held still, so by the reduced mass the stretch of a bond to one of its atoms is too low, by up to about half where that atom is much the lighter.", "search": "The learned potential PET-MAD relaxed 112 starts, which were made by bringing the free molecule down onto the face, so a form that lies behind a barrier isn't among them. It then tried 96 changes to the lowest. Another learned potential relaxed 144 more starts. DFT relaxed 4 of the proposed structures. Its metal stayed off the slab. ", "known_errors": ["Against 9 binding energies of H, O and small molecules on Ru, Rh and Ir, derived from measurements, the mean absolute error was 0.33 eV (29% of the mean size) in rev-vdW-DF2, 0.49 (43%) in r²SCAN+rVV10, 0.33 (29%) in optB88-vdW and 0.29 (25%) in RPBE. In rev-vdW-DF2, all of them were too strong. RPBE's error is mostly that of NH₃ and two alkanes, which it binds too weakly or not at all. In rev-vdW-DF2, 7 differences between them of over 0.2 eV (0.61 on average) were 25% off, and 100% had the right sign. So rev-vdW-DF2 missed our pass mark (0.2 eV and 25%, with differences under 50% off and 85% right in sign). Trends between faces are barely tested. No measured case had a halogen, a precursor or a large ligand, or was on Mo or a compound.", "In all 26 whole reactions that were checked against tabulated enthalpies (of metal halides, carbonyls and RuO₄), all four methods put the way from the gaseous precursor to the film too far uphill, by a mean 1.6 to 1.9 eV a molecule (47% to 57% of the mean size). Their spread doesn't show this error, and how it's shared among the steps is unknown.", "A random 75 early fragments were searched again, about three times as hard and from another seed. In rev-vdW-DF2 that found a state over 0.1 eV lower (3% of a mean formation energy) in 6 of them, by at most 0.8 eV. The larger ones among them had had about 50 to 65 starts on PET-MAD, where later ones have 112."], "adsorption_energy_eV": {"reaction": "Hf(CH3)2Cp2(g) → Hf(CH3)2Cp2*", "rev-vdW-DF2": -1.07, "r²SCAN+rVV10": -1.33, "optB88-vdW": -1.24, "RPBE": 0.2, "range": "1.53 eV, 159% of their mean size (0.26 eV without RPBE)", "signs": "differ, but only by RPBE's"}, "formation_energy_eV": {"reaction": "Hf(solid) + 12 CH4(g) → Hf(CH3)2Cp2* + 16 H2(g)", "rev-vdW-DF2": 9.87, "r²SCAN+rVV10": 10.87, "optB88-vdW": 9.53, "RPBE": 12.87, "range": "3.34 eV, 31% of their mean size (1.34 eV without RPBE)", "signs": "agree"}, "desorption": {"about": "Whole, by detailed balance with an ideal gas, assuming that every collision sticks with no barrier, on 15 sites a nm². It may react sooner. The adsorbate's atoms vibrate harmonically on a rigid slab, with imaginary modes and those under 50 cm⁻¹ raised to that, which understates the entropy of what is loosely bound.", "°C": [200, 300, 400], "rev-vdW-DF2_zero_point_change_on_adsorbing_eV": 0.0, "free_energy_of_adsorption_at_10_Pa_eV": {"rev-vdW-DF2": [0.28, 0.55, 0.82], "r²SCAN+rVV10": [0.02, 0.29, 0.56], "optB88-vdW": [0.11, 0.39, 0.66]}, "log10_rate_constant_per_s": {"rev-vdW-DF2": [6.6, 8.5, 9.7], "r²SCAN+rVV10": [3.9, 6.2, 7.8], "optB88-vdW": [4.8, 7.0, 8.5], "range": [2.7, 2.3, 1.9]}, "unbound_at_this_structure_or_too_weakly_bound_for_a_rate_in": ["RPBE"]}, "in_rev-vdW-DF2": {"bonded": "C to 1 Hf (×2)", "bonds_to_the_slab_Å": {"C2–Hf(s)": [2.81], "C6–Hf(s)": [2.82]}, "own_bonds_Å": {"Hf1–C2": 2.27, "Hf1–C6": 2.27, "Hf1–C10": 2.52, "Hf1–C12": 2.52, "C10–C12": 1.42, "Hf1–C14": 2.49, "C12–C14": 1.42, "Hf1–C16": 2.49, "C14–C16": 1.42, "Hf1–C18": 2.52, "C10–C18": 1.42, "C16–C18": 1.42, "Hf1–C20": 2.49, "Hf1–C22": 2.49, "C20–C22": 1.42, "Hf1–C24": 2.52, "C22–C24": 1.42, "Hf1–C26": 2.53, "C24–C26": 1.42, "Hf1–C28": 2.52, "C20–C28": 1.42, "C26–C28": 1.42}, "bader_charge_e": -0.24, "bader_charges_e": {"Hf1": 2.03, "C2": -0.49, "C6": -0.49, "C10": -0.15, "C12": -0.14, "C14": -0.16, "C16": -0.16, "C18": -0.14, "C20": -0.16, "C22": -0.16, "C24": -0.14, "C26": -0.15, "C28": -0.14}, "work_function_eV": {"clean": 2.87, "with_it": 2.37}, "d_band_centre_of_the_bonded_atoms_when_clean_eV": 1.44, "largest_move_of_a_slab_atom_Å": 0.05, "wavenumbers_cm-1": "25 29 36 44 49 51 54 89 113 133 149 173 180 237 245 246 263 281 283 288 295 454 460 540 584 597 598 601 604 750 756 780 785 788 790 795 798 831 831 834 837 870 876 880 881 1000 1002 1006 1006 1020 1029 1048 1053 1055 1056 1120 1122 1248 1249 1356 1360 1361 1364 1365 1377 1396 1399 1424 1425 1427 1428 2825 2829 2918 2922 2982 2984 3087 3091 3126 3129 3134 3135 3141 3143 3150 3153", "poses_and_their_eV_above_it_on_the_structures_mesh": [["C to 1 Hf (×2)", 0.0], ["C to 1 Hf (×2)", 0.06]], "structure_Å": "Hf1 0.00 0.00 4.36; C2 -1.53 -0.37 2.72; H3 -1.07 -1.18 2.13; H4 -2.57 -0.66 2.97; H5 -1.56 0.60 2.17; C6 1.53 0.43 2.73; H7 1.06 1.26 2.16; H8 2.56 0.73 2.98; H9 1.56 -0.51 2.15; C10 -0.65 2.43 4.15; H11 -0.77 2.85 3.15; C12 -1.67 1.80 4.92; H13 -2.70 1.66 4.62; C14 -1.08 1.37 6.14; H15 -1.60 0.86 6.95; C16 0.29 1.73 6.12; H17 1.01 1.56 6.92; C18 0.55 2.40 4.90; H19 1.51 2.80 4.58; C20 1.08 -1.44 6.08; H21 1.59 -0.97 6.91; C22 -0.30 -1.81 6.04; H23 -1.02 -1.68 6.84; C24 -0.55 -2.42 4.78; H25 -1.51 -2.81 4.44; C26 0.66 -2.42 4.04; H27 0.79 -2.79 3.03; C28 1.67 -1.82 4.85; H29 2.70 -1.67 4.56; Hf(s) -1.56 -0.35 -0.09; Hf(s) 1.56 0.43 -0.09"}, "run_times": ["a search for a fragment's poses with the learned potential PET-MAD (149 atoms): 1,590 s on 16 vCPUs (Intel Xeon).", "relaxations with a learned potential, and not DFT (149 atoms): 25 s on one shared H100.", "rev-vdW-DF2 relaxation of a slab, 6 runs (120 to 149 atoms): 125 to 7,347 s each on 16 vCPUs (AMD EPYC, Intel Xeon).", "a run of the DFT code that needed more memory, 2 runs (120 to 149 atoms): 309 to 345 s each on 16 vCPUs (AMD EPYC).", "rev-vdW-DF2 single point on a slab, with a search for lower electronic states, 2 runs (120 to 149 atoms): 1,102 to 1,132 s each on 32 vCPUs (AMD EPYC, Intel Xeon).", "r²SCAN+rVV10 single point on a slab, with a search for lower electronic states, 2 runs (120 to 149 atoms): 742 to 994 s each on 16 vCPUs (Intel Xeon).", "optB88-vdW single point on a slab, with a search for lower electronic states, 2 runs (120 to 149 atoms): 317 to 323 s each on 16 vCPUs (Intel Xeon).", "RPBE single point on a slab, with a search for lower electronic states, 2 runs (120 to 149 atoms): 226 to 260 s each on 16 vCPUs (Intel Xeon).", "rev-vdW-DF2 single point on a slab, with a search for lower electronic states (120 atoms): 122 s on 16 vCPUs (AMD EPYC).", "rev-vdW-DF2 force constants of an adsorbate by finite differences in the DFT code, 5 runs (149 atoms): 1,497 to 3,412 s each on 16 vCPUs (AMD EPYC, Intel Xeon)."]}